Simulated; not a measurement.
{"series": "Al(CH3)2* + TiBr4* → Al(CH3)2Br* + TiBr3*, on the clean faces of conductors", "what_changes": "the face", "about": "These values are gathered from the members' own records, and the series may have further members that aren't given here. A pair of members is compared in the methods that have both. The methods disagree on it if two put it in opposite orders, each by more than any stated margin, and it's otherwise too close to tell if one is within that margin. Signs are counted likewise. A percentage is null where the mean size is within the margin. Agreement between methods doesn't show that they're right.", "quantities": [{"quantity": "the reaction's energy, in eV", "methods_and_checks": ["Plane-wave PAW DFT. rev-vdW-DF2 made the structures and vibrations, from starts that learned potentials proposed, and r²SCAN+rVV10, optB88-vdW and RPBE are single points on those structures. optB88-vdW is close kin to rev-vdW-DF2, so their agreement shows little, and RPBE has no dispersion, so it binds large fragments too weakly. A star marks what is adsorbed. Each fragment is alone in its cell on a clean face, where a film that grows is crowded and rough. Energies are electronic, with no zero-point energy unless they say so. Against 9 binding energies of H, O and small molecules on Ru, Rh and Ir, derived from measurements, the mean absolute error was 0.33 eV (29% of the mean size) in rev-vdW-DF2, 0.49 (43%) in r²SCAN+rVV10, 0.33 (29%) in optB88-vdW and 0.29 (25%) in RPBE. In rev-vdW-DF2, all of them were too strong. RPBE's error is mostly that of NH₃ and two alkanes, which it binds too weakly or not at all. In rev-vdW-DF2, 7 differences between them of over 0.2 eV (0.61 on average) were 25% off, and 100% had the right sign. So rev-vdW-DF2 missed our pass mark (0.2 eV and 25%, with differences under 50% off and 85% right in sign). Trends between faces are barely tested. No measured case had a halogen, a precursor or a large ligand, or was on Mo or a compound. In all 26 whole reactions that were checked against tabulated enthalpies (of metal halides, carbonyls and RuO₄), all four methods put the way from the gaseous precursor to the film too far uphill, by a mean 1.6 to 1.9 eV a molecule (47% to 57% of the mean size). Their spread doesn't show this error, and how it's shared among the steps is unknown."], "members": [{"member": "Al₃Ti(110)", "note": "TiBr4* has a moment in r²SCAN+rVV10 that differs from rev-vdW-DF2's by over 2 μB, so that energy may include the slab's own magnetism. TiBr4* had the program's warning on its electronic state: unconfirmed state. TiBr3* has a moment in r²SCAN+rVV10 that differs from rev-vdW-DF2's by over 2 μB, so that energy may include the slab's own magnetism. TiBr3* had the program's warning on its electronic state: unconfirmed state.", "rev-vdW-DF2": 0.24, "r²SCAN+rVV10": 0.22, "optB88-vdW": 0.23, "RPBE": 0.17}, {"member": "γ-TiAl(110)", "note": "TiBr3* has a moment, but r²SCAN+rVV10 would make the whole slab a magnet. So that method ran without spin, and its energy includes rev-vdW-DF2's change with spin, of -0.00 eV. TiBr3* has a moment in RPBE that differs from rev-vdW-DF2's by over 2 μB, so that energy may include the slab's own magnetism.", "rev-vdW-DF2": -0.04, "r²SCAN+rVV10": -0.07, "optB88-vdW": -0.03, "RPBE": -0.15}], "agreement": {"margin": 0.05, "all methods but RPBE": {"on_each_member's_sign": {"agree": 1, "disagree": 0, "too_close_to_tell": 1}, "on_each_pair's_order": {"agree": 1, "disagree": 0}}, "all methods": {"on_each_member's_sign": {"agree": 1, "disagree": 0, "too_close_to_tell": 1}, "on_each_pair's_order": {"agree": 1, "disagree": 0}}, "r²SCAN+rVV10 against rev-vdW-DF2": {"on_each_member's_sign": {"agree": 1, "disagree": 0, "too_close_to_tell": 1}, "on_each_pair's_order": {"agree": 1, "disagree": 0}, "mean_difference": -0.025, "mean_absolute_difference_as_percent_of_the_mean_size": 17.9, "mean_absolute_difference_in_changes_between_members_as_percent_of_their_mean_size": 3.6}, "optB88-vdW against rev-vdW-DF2": {"on_each_member's_sign": {"agree": 1, "disagree": 0, "too_close_to_tell": 1}, "on_each_pair's_order": {"agree": 1, "disagree": 0}, "mean_difference": 0.0, "mean_absolute_difference_as_percent_of_the_mean_size": 7.1, "mean_absolute_difference_in_changes_between_members_as_percent_of_their_mean_size": 7.1}, "RPBE against rev-vdW-DF2": {"on_each_member's_sign": {"agree": 1, "disagree": 0, "too_close_to_tell": 1}, "on_each_pair's_order": {"agree": 1, "disagree": 0}, "mean_difference": -0.09, "mean_absolute_difference_as_percent_of_the_mean_size": 64.3, "mean_absolute_difference_in_changes_between_members_as_percent_of_their_mean_size": 14.3}}}, {"quantity": "the barrier, as the rise from the reactants to the highest of them, the top and the products, in eV", "methods_and_checks": ["Plane-wave PAW DFT. rev-vdW-DF2 made the structures and vibrations, from starts that learned potentials proposed, and r²SCAN+rVV10, optB88-vdW and RPBE are single points on those structures. optB88-vdW is close kin to rev-vdW-DF2, so their agreement shows little, and RPBE has no dispersion, so it binds large fragments too weakly. A star marks what is adsorbed. Each fragment is alone in its cell on a clean face, where a film that grows is crowded and rough. Energies are electronic, with no zero-point energy unless they say so. Against 15 barriers of small molecules on Ru, Rh, Ir and NiAl, derived from measurements (three are those of functionals that match molecular beams, one of them RPBE), the mean absolute error was 0.41 eV (46% of the mean size) in rev-vdW-DF2, 0.50 (55%) in r²SCAN+rVV10, 0.35 (39%) in optB88-vdW and 0.16 (18%) in RPBE. On average rev-vdW-DF2 put the 7 from the gas 0.56 eV (77%) too low, the 5 splittings on the surface 0.29 eV (31%) too low and the 3 recombinations 0.28 eV (22%) too high. In rev-vdW-DF2, 29 differences between them of over 0.2 eV (0.87 on average) were 58% off, and 86% had the right sign. So rev-vdW-DF2 missed our pass mark (0.2 eV and 25%, with differences under 50% off and 85% right in sign). RPBE met it. Trends between faces are barely tested. No measured case had a halogen, a precursor or a large ligand, or was on Mo or a silicide. In all 26 whole reactions that were checked against tabulated enthalpies (of metal halides, carbonyls and RuO₄), all four methods put the way from the gaseous precursor to the film too far uphill, by a mean 1.6 to 1.9 eV a molecule (47% to 57% of the mean size). Their spread doesn't show this error, and how it's shared among the steps is unknown."], "members": [{"member": "Al₃Ti(110)", "note": "Further bonds part past its top. TiBr4* has a moment in r²SCAN+rVV10 that differs from rev-vdW-DF2's by over 2 μB, so that energy may include the slab's own magnetism. TiBr4* had the program's warning on its electronic state: unconfirmed state. TiBr3* has a moment in r²SCAN+rVV10 that differs from rev-vdW-DF2's by over 2 μB, so that energy may include the slab's own magnetism. TiBr3* had the program's warning on its electronic state: unconfirmed state. The top has a moment in r²SCAN+rVV10 that differs from rev-vdW-DF2's by over 2 μB, so that energy may include the slab's own magnetism.", "rev-vdW-DF2": 0.34, "r²SCAN+rVV10": 0.32, "optB88-vdW": 0.32, "RPBE": 0.44}, {"member": "γ-TiAl(110)", "note": "TiBr3* has a moment, but r²SCAN+rVV10 would make the whole slab a magnet. So that method ran without spin, and its energy includes rev-vdW-DF2's change with spin, of -0.00 eV. TiBr3* has a moment in RPBE that differs from rev-vdW-DF2's by over 2 μB, so that energy may include the slab's own magnetism. The top has a moment, but r²SCAN+rVV10 would make the whole slab a magnet. So that method ran without spin, and its energy includes rev-vdW-DF2's change with spin, of -0.00 eV. The top has a moment in RPBE that differs from rev-vdW-DF2's by over 2 μB, so that energy may include the slab's own magnetism. The minimum just before the top, with the reactants side by side, lies 0.27 eV below them apart, so the barrier from there is that much higher.", "rev-vdW-DF2": 0.04, "r²SCAN+rVV10": 0.01, "optB88-vdW": 0.05, "RPBE": 0.12}], "agreement": {"margin": 0.05, "all methods but RPBE": {"on_each_member's_sign": {"agree": 1, "disagree": 0, "too_close_to_tell": 1}, "on_each_pair's_order": {"agree": 1, "disagree": 0}}, "all methods": {"on_each_member's_sign": {"agree": 1, "disagree": 0, "too_close_to_tell": 1}, "on_each_pair's_order": {"agree": 1, "disagree": 0}}, "r²SCAN+rVV10 against rev-vdW-DF2": {"on_each_member's_sign": {"agree": 1, "disagree": 0, "too_close_to_tell": 1}, "on_each_pair's_order": {"agree": 1, "disagree": 0}, "mean_difference": -0.025, "mean_absolute_difference_as_percent_of_the_mean_size": 13.2, "mean_absolute_difference_in_changes_between_members_as_percent_of_their_mean_size": 3.3}, "optB88-vdW against rev-vdW-DF2": {"on_each_member's_sign": {"agree": 1, "disagree": 0, "too_close_to_tell": 1}, "on_each_pair's_order": {"agree": 1, "disagree": 0}, "mean_difference": -0.005, "mean_absolute_difference_as_percent_of_the_mean_size": 7.9, "mean_absolute_difference_in_changes_between_members_as_percent_of_their_mean_size": 10.0}, "RPBE against rev-vdW-DF2": {"on_each_member's_sign": {"agree": 1, "disagree": 0, "too_close_to_tell": 1}, "on_each_pair's_order": {"agree": 1, "disagree": 0}, "mean_difference": 0.09, "mean_absolute_difference_as_percent_of_the_mean_size": 47.4, "mean_absolute_difference_in_changes_between_members_as_percent_of_their_mean_size": 6.7}}}]}